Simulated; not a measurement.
{"formula": "LiPbCrCl6", "space_group": "P-31c", "property": "magnetic ground state among collinear orders", "method": {"name": "r²SCAN+U (U = 1 eV on Cr)", "program": "dft", "known_error": "On oxides and halides with a U in our tests, it told rightly whether a magnet has a net moment or is an antiferromagnet in 158 of 184, missed measured ordered moments by 0.3 μB on average, and gave an order to 10 of 11 that really have none. Its competing phases and elements may have used any of our builds. Put on one zero, their energies agreed within 0.13 meV per atom in nine of ten, but about one magnetic run in fifty ended in another state."}, "notes": ["The moments are spins alone, and a site's is that within a sphere whose radius is about 0.4 of its atom's shortest bond.", "The values with spin–orbit coupling rest on a further run, with no atom moved and the spins started along c. All the others leave it out.", "In our tests on five chlorides and bromides, the gap in r²SCAN with a U was up to 1.5 eV too narrow.", "The nearest spins form triangles, whose three spins can't all be opposed. So a non-collinear order, which this search leaves out, may be lower."], "caution": "Some of these results are doubtful; see the notes after them.", "values": {"magnetic_order": "antiferromagnetic", "kind_of_order_is_decided_in_this_method": true, "net_moment_μB_per_formula_unit": 0.0, "site_moments_μB": {"Cr": [2.75, -2.75]}, "with_spin_orbit": {"sizes_of_spin_moments_μB": {"Cr": 2.75}}, "without_it_on_the_same_k_points": {"sizes_of_spin_moments_μB": {"Cr": 2.75}}, "list_of_orders": [{"order": "the ground state's order (spins opposed in 2/3 of the Cr–Cr pairs at 6.41 Å and 2/3 at 7.15 Å)", "energy_meV_per_magnetic_atom": -0.5}, {"order": "spins opposed in 2/3 of the Cr–Cr pairs at 6.41 Å and half at 7.15 Å", "energy_meV_per_magnetic_atom": -0.5}, {"order": "spins opposed in 2/3 of the Cr–Cr pairs at 6.41 Å and 1/3 at 7.15 Å", "energy_meV_per_magnetic_atom": -0.5}, {"order": "spins opposed in none of the Cr–Cr pairs at 6.41 Å and all at 7.15 Å", "energy_meV_per_magnetic_atom": -0.1}, {"order": "parallel spins", "energy_meV_per_magnetic_atom": 0}]}, "structure": {"cell": {"a": 6.405, "c": 12.243}, "sites": [["Li", "2c", "1/3", "2/3", 0.25], ["Pb", "2b", 0, 0, 0], ["Cr", "2d", "2/3", "1/3", 0.25], ["Cl", "12i", 0.02, 0.377, 0.6388]], "relaxed_in": "r²SCAN+U (U = 1 eV on Cr)", "starting_structure": "a calculated one from the Alexandria database"}, "ground_state": {"method": "r²SCAN+U", "program": "dft", "energy_above_hull_meV_per_atom": 30}, "notes_on_the_results": {"notes": ["By their coarse meshes of k-points, the list's energies can be several meV off.", "The lowest orders that were compared lie within 1 meV per magnetic atom of each other, so in this method the crystal would order only below about 10 K, if at all, unless other pairs of spins couple more strongly.", "Spins are opposed in 2/3 of the Cr–Cr pairs at 6.41 Å and in 2/3 at 7.15 Å. The spins form alternating (110) layers, 3.2 Å apart. With its spins parallel, the net moment is 3.00 μB per formula unit, which counts the spin outside the spheres too.", "This is the lowest state found from seven collinear starts. The list's distances and energies, per Cr, are from rougher runs with fewer k-points, on the structure relaxed from parallel spins. With the full k-points, and relaxed only where that promised a gain, this state lies 0.5 meV per Cr below parallel spins. Relaxing this order promised next to no gain, so its structure is the one to which the parallel start relaxed. The list leaves out further states, from −0.1 up."]}}